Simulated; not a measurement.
{"formula": "C12H16Cl2O2", "space_group": "P2_1/c", "property": "refractive index and optical absorption", "method": {"name": "r²SCAN+rVV10 by independent particles, moved to HSE06's gap, without excitons, local fields, phonons or spin–orbit coupling", "program": "dft", "known_error": "In our tests on three crystals of molecules or rare-gas atoms the refractive index was 6 to 9% too high, partly because their relaxed cells are denser than the measured ones."}, "notes": ["The onsets rest on HSE06's gap, which is too narrow in such crystals, and leave out excitons, which lower a real edge and so take back much of that error, or reverse it. In our two tests, that gap lay 0.3 and 0.4 eV above the measured edge of absorption.", "Coordinates of k are in the reciprocal axes of the conventional cell.", "The remaining notes are on the crystal's structure and ground state.", "In a crystal of molecules, the gap in r²SCAN+rVV10 was typically 35 to 45% narrower than by G₀W₀ in our tests."], "structure": {"cell": {"a": 4.908, "b": 8.159, "c": 15.073, "beta": 94.56}, "sites": [["C", "4e", 0.0113, 0.2036, 0.4369], ["C", "4e", 0.0249, 0.5498, 0.2096], ["C", "4e", 0.1606, 0.1218, 0.3652], ["C", "4e", 0.3143, 0.6101, 0.4574], ["C", "4e", 0.3252, 0.591, 0.5498], ["C", "4e", 0.4892, 0.519, 0.4087], ["H", "4e", 0.0868, -0.0043, 0.2382], ["H", "4e", 0.1119, 0.6147, 0.0291], ["H", "4e", 0.1571, 0.2396, 0.9864], ["H", "4e", 0.1687, 0.6407, 0.2381], ["H", "4e", 0.1697, 0.6927, 0.4228], ["H", "4e", 0.2911, 0.2118, 0.3353], ["H", "4e", 0.296, 0.0276, 0.3957], ["H", "4e", 0.4821, 0.5309, 0.3369], ["O", "4e", 0.1655, 0.6748, 0.6042], ["Cl", "4e", 0.2327, 0.1155, 0.67]], "relaxed_in": "r²SCAN+rVV10", "starting_structure": "a measured one from the Crystallography Open Database"}, "values": {"refractive_index_at_long_wavelengths": 1.69, "electronic_permittivity": 2.87, "refractive_index_at_589_nm": 1.72, "refractive_index_at_589_nm_by_polarisation": {"at 31° from a": 1.69, "along b": 1.71, "at 26° from c": 1.77}, "birefringence_at_long_wavelengths": 0.079, "birefringence_at_589_nm": 0.087, "abbe_number": 30, "onset_of_direct_absorption_at_1_per_μm_eV": 4.48, "onset_above_band_gap_eV": 0.02, "onset_of_direct_absorption_at_10_per_μm_eV": 4.54, "direct_absorption_at_589_nm_per_μm": 0, "efficiency_of_an_ideal_solar_cell_0.5_μm_thick_by_direct_absorption_percent": 0.0}, "ground_state": {"method": "r²SCAN+rVV10", "program": "dft", "energy_above_hull_meV_per_atom": 174, "magnetic_order": "none"}, "notes_on_the_results": {"notes": ["Every transition is moved up by 0.85 eV, which makes the least direct gap 4.48 eV, as in HSE06. That is also its band gap, to within 0.02 eV.", "The transition across r²SCAN+rVV10's least direct gap, at the zone-boundary point k = (0.5, 0, 0), is weak: its Kane energy 2|p|²/m is 0.81 eV, as a mean over polarisations. That is summed over the 2 transitions within about 0.03 eV of the lowest. The first transition at that point whose mean Kane energy is 1 eV or more lies 0.83 eV higher. But absorption is strong just above that gap, so the transition across the least direct gap doesn't describe the edge.", "Some polarisation reaches 1 per μm at 4.48 eV, and at 4.60 eV all of them do, a spread of 0.12 eV. The first polarisation lies at 36° from a and the last at 38° from c, 84° apart.", "Up to 11 eV, the mean ε₂, smoothed by 0.1 eV, has 8 peaks, of which the lowest in energy and the most prominent are 2.3 at 4.7 eV, 3.5 at 6.1 eV, 1.7 at 6.8 eV and 1.2 at 7.4 eV."]}, "run_times": {"this_property": ["HSE06 single point with band energies (64 atoms, 18 k-points, bands at 6 k-points): 26 s on 32 vCPUs (AMD EPYC).", "r²SCAN+rVV10 single point with independent-particle optics (64 atoms, 30 k-points, 240 bands, k·p interpolation between the k-points): 35 s on 16 vCPUs (AMD EPYC).", "r²SCAN+rVV10 single point with independent-particle optics (64 atoms, 30 k-points, 1 k-point for the optics, 95 empty bands): 26 s on 16 vCPUs (Intel Xeon).", "Together these used 30 vCPU-minutes."]}}